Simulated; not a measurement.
{"formula": "CsMn4S8", "space_group": "R-3m", "property": "electric field gradients and quadrupole couplings", "method": {"name": "r²SCAN+rVV10", "program": "dft", "known_error": "In our tests on 74 crystals, none a known magnet or with a U, 83 quadrupole couplings lay typically 10% from the measured ones, but small ones can be far off, and in four salts with nearly degenerate d orbitals Fe's Mössbauer splittings were mostly 1.6 to 3 times too large."}, "notes": ["The gradients are for atoms at rest. Vzz is the tensor's principal value of largest size. A coupling is the size of eQVzz/h, for the isotope's tabulated quadrupole moment Q (Stone, IAEA, INDC(NDS)-0833, 2021). A site's number counts its element's sites in the structure's order.", "The gradients are those of the magnetic state, whose order, uneven filling of the orbitals or slight distortion can give a site a gradient or an asymmetry that the structure's symmetry forbids. Where it makes a site's atoms differ, the largest is given. An NQR line leaves out the hyperfine field of that order, which would split it.", "The remaining notes are on the crystal's structure and ground state.", "Without a U, r²SCAN+rVV10 can turn an insulating sulfide or selenide with moments into a metal, as r²SCAN did GaV₄S₈ in our tests, though most such metals had no gap in HSE06 either.", "r²SCAN+rVV10 can give a metal moments that are too large, or that the real one lacks, and can choose the wrong order."], "caution": "Some of these results are doubtful; see the notes after them.", "values": {"sites": {"Cs": {"Vzz_1e21_V_per_m2": -11.0, "asymmetry": 0.0, "isotope": "133Cs", "quadrupole_coupling_size_MHz": 0.916, "highest_NQR_line_MHz": 0.196}, "Mn1": {"Vzz_1e21_V_per_m2": 0.44, "asymmetry": 0.0, "Vzz_axis": "along c", "isotope": "55Mn", "quadrupole_coupling_size_MHz": 3.55, "highest_NQR_line_MHz": 1.06}, "Mn2": {"Vzz_1e21_V_per_m2": 1.09, "asymmetry": 0.04, "Vzz_axis": "towards a neighbouring S", "isotope": "55Mn", "quadrupole_coupling_size_MHz": 8.68, "highest_NQR_line_MHz": 2.6}, "S1": {"Vzz_1e21_V_per_m2": -2.51, "asymmetry": 0.0, "isotope": "33S", "quadrupole_coupling_size_MHz": 4.21, "highest_NQR_line_MHz": 2.11}, "S2": {"Vzz_1e21_V_per_m2": -3.63, "asymmetry": 0.43, "isotope": "33S", "quadrupole_coupling_size_MHz": 6.08, "highest_NQR_line_MHz": 3.14}}}, "structure": {"cell": {"a": 6.755, "c": 25.547}, "sites": [["Cs", "3a", 0, 0, 0], ["Mn", "3b", 0, 0, 0.5], ["Mn", "9d", 0.5, 0, 0.5], ["S", "6c", 0, 0, 0.218], ["S", "18h", 0.1694, 0.8306, 0.5514]], "relaxed_in": "r²SCAN+rVV10", "starting_structure": "a calculated one from the Alexandria database"}, "ground_state": {"method": "r²SCAN+rVV10", "program": "dft", "energy_above_hull_meV_per_atom": 0, "magnetic_order": "ferrimagnetic", "kind_of_order_is_decided_in_this_method": false}, "notes_on_the_results": {"notes": ["At Mn1, a coarser mesh of k-points changes the gradient by 12%.", "At Mn2, a coarser mesh of k-points changes the gradient by 19%.", "By Löwdin's projections, Mn1's d orbitals hold 5.39 electrons, and dxy + dx²−y² − (dxz + dyz)/2 − dz² is +0.01, with z along the axis of Vzz; Mn2's d orbitals hold 5.42 electrons, and dxy + dx²−y² − (dxz + dyz)/2 − dz² is +0.05, with z along the axis of Vzz. These counts move charge from anions to cations, so they compare only between sites with like neighbours, and to about 0.03 electron. A positive imbalance makes Vzz more positive, but uneven p orbitals, which aren't counted, often outweigh it.", "At Cs, S1 and S2, a coarser mesh of k-points may change the gradient by up to a quarter, or by 0.04 × 10²¹ V/m² where it is small.", "The remaining notes are on the crystal's structure and ground state.", "The magnetic order is undecided, since the lowest states are too close to rank with confidence."]}, "run_times": {"this_property": ["r²SCAN+rVV10 single point with electric field gradients, 2 runs (13 atoms, spin-polarised): 43 s (320 k-points) and 57 s (675 k-points) on 16 vCPUs (Intel Xeon).", "r²SCAN+rVV10 single point (13 atoms, 392 k-points, spin-polarised): 49 s on 16 vCPUs (Intel Xeon).", "Together these used 40 vCPU-minutes."]}}